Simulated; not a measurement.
{"formula": "C2H7NO2S", "space_group": "P2_1/c", "property": "refractive index and optical absorption", "method": {"name": "r²SCAN+rVV10 by independent particles, moved to HSE06's gap, without excitons, local fields, phonons or spin–orbit coupling", "program": "dft", "known_error": "In our tests on three crystals of molecules or rare-gas atoms the refractive index was 6 to 9% too high, partly because their relaxed cells are denser than the measured ones."}, "notes": ["The onsets rest on HSE06's gap, which is too narrow in such crystals, and leave out excitons, which lower a real edge and so take back much of that error, or reverse it. In our two tests, that gap lay 0.3 and 0.4 eV above the measured edge of absorption.", "The remaining notes are on the crystal's structure and ground state.", "In a crystal of molecules, the gap in r²SCAN+rVV10 was typically 35 to 45% narrower than by G₀W₀ in our tests."], "structure": {"cell": {"a": 6.721, "b": 8.489, "c": 8.452, "beta": 105.37}, "sites": [["C", "4e", 0.1377, 0.1461, 0.3244], ["C", "4e", 0.344, 0.5237, 0.237], ["H", "4e", 0.0809, 0.686, 0.6458], ["H", "4e", 0.1089, 0.0433, 0.3931], ["H", "4e", 0.1906, 0.1053, 0.2203], ["H", "4e", 0.2256, 0.066, 0.6965], ["H", "4e", 0.2582, 0.217, 0.4044], ["H", "4e", 0.3817, 0.5808, 0.1331], ["H", "4e", 0.4818, 0.0285, 0.818], ["O", "4e", 0.1925, 0.584, 0.4818], ["O", "4e", 0.4043, 0.7097, 0.895], ["N", "4e", 0.0449, 0.7463, 0.2346], ["S", "4e", 0.2527, 0.6664, 0.3515]], "relaxed_in": "r²SCAN+rVV10", "starting_structure": "a measured one from the Crystallography Open Database"}, "values": {"refractive_index_at_long_wavelengths": 1.58, "electronic_permittivity": 2.48, "refractive_index_at_589_nm": 1.59, "refractive_index_at_589_nm_by_polarisation": {"along c": 1.57, "along b": 1.59, "perpendicular to the bc plane": 1.6}, "birefringence_at_long_wavelengths": 0.028, "birefringence_at_589_nm": 0.029, "abbe_number": 71, "onset_of_direct_absorption_at_1_per_μm_eV": 8.05, "onset_above_band_gap_eV": 0.73, "onset_of_direct_absorption_at_10_per_μm_eV": 8.61, "direct_absorption_at_589_nm_per_μm": 0, "efficiency_of_an_ideal_solar_cell_0.5_μm_thick_by_direct_absorption_percent": 0.0}, "ground_state": {"method": "r²SCAN+rVV10", "program": "dft", "energy_above_hull_meV_per_atom": 190, "magnetic_order": "none"}, "notes_on_the_results": {"notes": ["Every transition is moved up by 1.17 eV, which makes the least direct gap 7.41 eV, as in HSE06. The band gap in HSE06 is 7.32 eV, and without phonons nothing is absorbed between the two.", "The transition across r²SCAN+rVV10's least direct gap, at Γ, is weak: its Kane energy 2|p|²/m is 0.03 eV, as a mean over polarisations. The first transition at that point whose mean Kane energy is 1 eV or more lies 1.52 eV higher.", "Direct absorption that is under 1 per μm, but can still matter in a thick piece, begins at the least direct gap of 7.41 eV.", "Some polarisation reaches 1 per μm at 7.96 eV, and at 8.15 eV all of them do, a spread of 0.19 eV. The first polarisation lies along b and the last along a, 90° apart.", "Up to 14 eV, the mean ε₂, smoothed by 0.1 eV, has peaks of 2.8 at 11.0 eV and 3.2 at 12.7 eV.", "The remaining notes are on the crystal's structure and ground state.", "Its volume ends 6% smaller than in the measured structure from which it began. The calculation leaves out thermal and zero-point expansion.", "Another structure of this formula, one from the Materials Project in space group P-1, made of separate C₂H₆O₄NS₂ and C₂H₈N groups, lies 13 meV per atom below the crystal."]}, "run_times": {"this_property": ["HSE06 single point with band energies (52 atoms, 12 k-points, bands at 6 k-points): 15 s on 16 vCPUs (AMD EPYC).", "r²SCAN+rVV10 single point with independent-particle optics (52 atoms, 40 k-points, 201 bands, k·p interpolation between the k-points): 46 s on 16 vCPUs (AMD EPYC).", "r²SCAN+rVV10 single point with independent-particle optics (52 atoms, 40 k-points, 1 k-point for the optics, 87 empty bands): 22 s on 16 vCPUs (AMD EPYC).", "Together these used 22 vCPU-minutes."]}}